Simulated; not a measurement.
{"material": "A free film of tetragonal (P4₂/nmc) HfO2 with (101) faces, 6 layers of cations thick, at its crystal's own lattice, bare, doped with 1 × (1 Ca for Hf and 1 O vacancy) in the cell", "series": ["A free film of tetragonal (P4₂/nmc) HfO2 with (101) faces, 6 layers of cations thick, at its crystal's own lattice, bare, doped with 1 × (a dopant's neutral group) in the cell. What changes is the dopant.", "A free film of HfO2, 6 layers of cations thick, with 4 in each, at its crystal's own lattice, doped with 1 × (1 Ca for Hf and 1 O vacancy) in the cell. What changes is the phase and its face.", "A free film of a compound in the phase tetragonal (P4₂/nmc) with (101) faces, 6 layers of cations thick, at its crystal's own lattice, bare, doped with 1 × (1 Ca for the host's cation and 1 O vacancy) in the cell. What changes is the compound."], "method": "Plane-wave PAW DFT in VASP 6.6.1, with static nuclei and a 600 eV cutoff, on a neutral periodic film of Hf23CaO47 with 14 Å of vacuum and a dipole correction. It was cut from the crystal's r²SCAN+rVV10 structure (indexed on a cell of 3.565, 3.565 and 5.157 Å at 90.0°, 90.0° and 90.0°), with a face of 7.131 × 7.212 Å at 60.4°. Energies are on a 1×2 k-mesh that is shifted off Γ. Levels are on a 2×2 one with Γ, which can miss a band's edge, and so are HSE06's energies, as differences from r²SCAN+rVV10's. One-shot HSE06 is HSE06's energy and levels on r²SCAN+rVV10's orbitals, without self-consistency. There is no vibrational energy, substrate or electrode. The cell has 24 cation sites, 4 in each layer, so the dopants aren't dilute. At each depth the learned potential PET-MAD, with an electrostatic term of ours, searched their sites and surroundings, from the undoped film's r²SCAN+rVV10 structure. The dopants stay in the named layers of cations, or for an anion beside them, and anything that only balances their charge may lie about a layer further. The middle is only 2 layers under a face's, so it isn't the bulk. It is both central layers, which dopants may share, so the sign of the vacuum's step there can depend on which the search took. r²SCAN+rVV10 relaxed the lowest few, with every atom free and steps from PET-MAD, and the other functionals' values are single points on the lowest that keeps the phase, or failing that the lowest. For the solution energy the undoped film takes up 1 cation of rock-salt CaO and gives off 1 cation of monoclinic HfO2. By our own mark, a doped film keeps its phase if the bonds of the half of its cations that lie furthest from the dopants are, as vectors, within 0.16 Å of the undoped film's on average.", "known_errors": ["r²SCAN+rVV10's segregation energies, against 4 estimated from annealed surfaces (Y in ZrO2 and Al2O3, Ca in MgO and Mg in Al2O3): 143% off on average (our mark is 50%), and 3 are too large in size; 4 of 4 have the right sign. This missed our marks. Their trends across dopants, and the solution energies, are unchecked.", "The crystals' ionisation energies in HSE06, one-shot or self-consistent, against 9 from photoemission on oxides and GaN: 7% off on average (our mark is 10%), and 3 are too large in size; the changes between them are 71% off (mark 50%), and 24 of 27 go the right way. This missed our marks.", "A search with twice the effort, from another seed, found a lower form, by over 0.05 eV a cell, in 3 of 35 of the dopants' depths that keep their phase. The largest gain was 1.05 eV a cell, or 70% of their mean solution energy.", "In PBEsol, Quantum ESPRESSO's energies for each area differ from VASP's by 1.1% on average, in 82 of our bare films.", "On average over the 348 of our bare HfO2 films that had both, one-shot HSE06 differs from self-consistent HSE06 by 0.3% in the energy for each area, +0.05 eV (+0.6%) in the ionisation energy and +0.13 eV (+2.5%) in the gap.", "Another code, our DFT code, with its own PAW files, puts the polar, antipolar and tetragonal crystals' r²SCAN+rVV10 energies over the monoclinic's within 2.1 meV per cation of VASP's, and within 3.5%.", "A dopant's own empty level may be further off. One-shot gaps are wider than self-consistent ones by 10% in TiO2, 32% in CeO2, and within 5% of them in our other compounds that had both.", "A doped film often has several nearly tied forms, and which is lowest can change the vacuum's step by 1 eV, or as much as its whole size."], "doubts": ["Some of these results are doubtful; see the notes after them."], "thickness_at_the_crystal's_density_nm": 1.76, "segregation_energy_eV_per_Ca": {"about": "The film's energy with the dopants there, over that with them in its middle.", "in the top layer": {"r²SCAN+rVV10": -1.629, "r²SCAN": -1.54, "PBEsol": -1.466, "LDA": -1.557, "one-shot HSE06": -1.525, "methods_agree_on_the_sign": "yes"}, "in the second layer": {"r²SCAN+rVV10": -0.821, "r²SCAN": -0.809, "PBEsol": -0.799, "LDA": -0.844, "one-shot HSE06": -0.836, "methods_agree_on_the_sign": "yes"}}, "about_the_edges": "Against the vacuum beside each face. The film's own edges are its last filled and first empty levels, wherever in the film they lie.", "the_undoped_film's_own_edges_eV": {"r²SCAN+rVV10": {"top": {"ionisation_energy": 7.16, "electron_affinity": 2.4}, "bottom": {"ionisation_energy": 7.15, "electron_affinity": 2.4}, "gap": 4.76}, "one-shot HSE06": {"top": {"ionisation_energy": 7.91, "electron_affinity": 1.93}, "bottom": {"ionisation_energy": 7.9, "electron_affinity": 1.93}, "gap": 5.97}}, "about_the_sites": "Coordinations are Hoppe's effective ones, with their weighted bond lengths, and charges are Bader's. A vacancy's place is the undoped film's O site that is left over when the others are paired with the doped film's anions. Those often move so that two or more sites share the vacancy, and another of them, a few Å away, could then as well have been given.", "with_the_dopants": {"in the top layer": {"search": "PET-MAD relaxed 633 starts, of which 343 left the phase, and r²SCAN+rVV10 relaxed 6. Of PET-MAD's starts, 8 came from the forms that like dopants or hosts take. The others ended -0.81 (out of the phase), -0.81 (out of the phase), -0.81 (out of the phase), -0.80 (out of the phase) and -0.80 (out of the phase) eV from this one.", "r²SCAN+rVV10_change_in_the_bonds_far_from_them_A": 0.01, "that_change_in_each_layer_from_the_top_A": [0.48, 0.25, 0.07, 0.02, 0.0, 0.01], "solution_energy_eV_per_Ca": {"r²SCAN+rVV10": -1.632, "r²SCAN": -1.712, "PBEsol": -1.563, "LDA": -1.493, "one-shot HSE06": -1.803, "methods_agree_on_the_sign": "yes"}, "change_from_the_undoped_film_in_the_top's_vacuum_over_the_bottom's_eV": {"r²SCAN+rVV10": -0.45, "r²SCAN": -0.45, "PBEsol": -0.46, "LDA": -0.46}, "the_film's_own_edges_eV": {"r²SCAN+rVV10": {"top": {"ionisation_energy": 6.51, "electron_affinity": 1.93}, "bottom": {"ionisation_energy": 6.96, "electron_affinity": 2.37}, "gap": 4.59}, "one-shot HSE06": {"top": {"ionisation_energy": 7.28, "electron_affinity": 1.46}, "bottom": {"ionisation_energy": 7.73, "electron_affinity": 1.9}, "gap": 5.82}}, "r²SCAN+rVV10_sites": [{"what": "Ca", "depth_under_the_top_layer_A": -0.03, "coordination": 6.7, "bond_A": 2.409, "bader_charge_e": 1.62}, {"what": "O vacancy", "depth_under_the_top_layer_A": 0.7, "distances_to_those_before_A": [4.03]}]}, "in the second layer": {"search": "PET-MAD relaxed 655 starts, of which 325 left the phase, and r²SCAN+rVV10 relaxed 4. Of PET-MAD's starts, 11 came from the forms that like dopants or hosts take. The others ended -0.67 (out of the phase), +0.00 and +0.14 eV from this one.", "r²SCAN+rVV10_change_in_the_bonds_far_from_them_A": 0.03, "that_change_in_each_layer_from_the_top_A": [0.52, 0.37, 0.15, 0.05, 0.02, 0.01], "solution_energy_eV_per_Ca": {"r²SCAN+rVV10": -0.824, "r²SCAN": -0.982, "PBEsol": -0.896, "LDA": -0.78, "one-shot HSE06": -1.115, "methods_agree_on_the_sign": "yes"}, "change_from_the_undoped_film_in_the_top's_vacuum_over_the_bottom's_eV": {"r²SCAN+rVV10": -0.89, "r²SCAN": -0.89, "PBEsol": -0.83, "LDA": -0.81}, "the_film's_own_edges_eV": {"r²SCAN+rVV10": {"top": {"ionisation_energy": 6.26, "electron_affinity": 1.81}, "bottom": {"ionisation_energy": 7.16, "electron_affinity": 2.71}, "gap": 4.45}, "one-shot HSE06": {"top": {"ionisation_energy": 7.01, "electron_affinity": 1.53}, "bottom": {"ionisation_energy": 7.91, "electron_affinity": 2.43}, "gap": 5.48}}, "r²SCAN+rVV10_sites": [{"what": "Ca", "depth_under_the_top_layer_A": 2.87, "coordination": 7.7, "bond_A": 2.379, "bader_charge_e": 1.6}, {"what": "O vacancy", "depth_under_the_top_layer_A": 0.71, "distances_to_those_before_A": [4.03]}]}, "in the middle": {"search": "PET-MAD relaxed 585 starts, of which 491 left the phase, and r²SCAN+rVV10 relaxed 2. Of PET-MAD's starts, 10 came from the forms that like dopants or hosts take. The others ended -0.79 (out of the phase) eV from this one.", "r²SCAN+rVV10_change_in_the_bonds_far_from_them_A": 0.13, "that_change_in_each_layer_from_the_top_A": [0.03, 0.06, 0.16, 0.4, 0.52, 0.36], "solution_energy_eV_per_Ca": {"r²SCAN+rVV10": -0.003, "r²SCAN": -0.173, "PBEsol": -0.097, "LDA": 0.064, "one-shot HSE06": -0.278, "methods_agree_on_the_sign": "no"}, "change_from_the_undoped_film_in_the_top's_vacuum_over_the_bottom's_eV": {"r²SCAN+rVV10": 0.24, "r²SCAN": 0.24, "PBEsol": 0.22, "LDA": 0.22}, "the_film's_own_edges_eV": {"r²SCAN+rVV10": {"top": {"ionisation_energy": 7.15, "electron_affinity": 2.55}, "bottom": {"ionisation_energy": 6.91, "electron_affinity": 2.31}, "gap": 4.6}, "one-shot HSE06": {"top": {"ionisation_energy": 7.9, "electron_affinity": 2.15}, "bottom": {"ionisation_energy": 7.66, "electron_affinity": 1.91}, "gap": 5.75}}, "r²SCAN+rVV10_sites": [{"what": "Ca", "depth_under_the_top_layer_A": 8.84, "coordination": 7.6, "bond_A": 2.385, "bader_charge_e": 1.6}, {"what": "O vacancy", "depth_under_the_top_layer_A": 11.08, "distances_to_those_before_A": [4.07]}]}}, "r²SCAN+rVV10_structure_with_the_dopants_in_the_top_layer": {"cell_A": [[7.131, 0.0, 0.0], [3.565, 6.269, 0.0], [0.0, 0.0, 30.4]], "fractional_positions": {"O": "0.6242 0.2603 0.7698; 0.1561 0.7865 0.7580; 0.5658 0.7867 0.7580; 0.1589 0.1908 0.7575; 0.7801 0.9482 0.7153; 0.7865 0.4058 0.7111; 0.3163 0.4059 0.7111; 0.4264 0.6560 0.6746; 0.9988 0.0511 0.6693; 0.4585 0.0516 0.6692; 0.9468 0.6152 0.6654; 0.6119 0.2849 0.6294; 0.1155 0.2771 0.6221; 0.6272 0.7323 0.6134; 0.1494 0.7321 0.6134; 0.7763 0.9558 0.5768; 0.2775 0.9540 0.5705; 0.3122 0.3886 0.5669; 0.8073 0.3892 0.5668; 0.9468 0.6151 0.5272; 0.4471 0.6138 0.5261; 0.9700 0.0534 0.5171; 0.4854 0.0534 0.5170; 0.1148 0.2786 0.4787; 0.6150 0.2794 0.4780; 0.6480 0.7139 0.4695; 0.1463 0.7144 0.4694; 0.2839 0.9409 0.4304; 0.7841 0.9398 0.4300; 0.3135 0.3789 0.4210; 0.8163 0.3791 0.4209; 0.4533 0.6016 0.3818; 0.9538 0.6020 0.3815; 0.9825 0.0432 0.3734; 0.4822 0.0437 0.3733; 0.6214 0.2654 0.3328; 0.1209 0.2657 0.3328; 0.6496 0.7097 0.3252; 0.1500 0.7100 0.3251; 0.2911 0.9282 0.2869; 0.7905 0.9279 0.2869; 0.3183 0.3714 0.2794; 0.8179 0.3717 0.2793; 0.9591 0.5906 0.2363; 0.4586 0.5910 0.2362; 0.9830 0.0441 0.2303; 0.4833 0.0445 0.2302", "Ca": "0.9577 0.5933 0.7408", "Hf": "0.4645 0.5796 0.7398; 0.4688 0.0984 0.7395; 0.9416 0.0981 0.7395; 0.7906 0.9273 0.6467; 0.7918 0.4353 0.6446; 0.2813 0.4350 0.6445; 0.2909 0.9268 0.6372; 0.1235 0.2613 0.5465; 0.6300 0.2485 0.5461; 0.1273 0.7551 0.5456; 0.6262 0.7550 0.5456; 0.4653 0.5778 0.4502; 0.9659 0.5767 0.4495; 0.9630 0.0808 0.4494; 0.4646 0.0807 0.4494; 0.3026 0.9029 0.3544; 0.8023 0.9035 0.3543; 0.2997 0.4087 0.3524; 0.7995 0.4086 0.3524; 0.1392 0.2282 0.2604; 0.6394 0.2276 0.2603; 0.6333 0.7417 0.2572; 0.1337 0.7415 0.2571"}}, "notes_on_the_results": {"doubts": ["The film with the dopants in the top layer is only metastable. Another, in which the bonds far from them change by 0.49 Å, lies 0.81 eV a cell lower in r²SCAN+rVV10. No barrier towards the lower film was calculated, so this one may only rest on a shoulder on the way there.", "The film with the dopants in the second layer is only metastable. Another, in which the bonds far from them change by 0.49 Å, lies 0.67 eV a cell lower in r²SCAN+rVV10. No barrier towards the lower film was calculated, so this one may only rest on a shoulder on the way there.", "PET-MAD hasn't shown that the film with the dopants in the second layer returns to its phase with the host's own atoms put back, so its values may include a lasting rearrangement of the host.", "The film with the dopants in the middle is only metastable. Another, in which the bonds far from them change by 0.54 Å, lies 0.79 eV a cell lower in r²SCAN+rVV10. No barrier towards the lower film was calculated, so this one may only rest on a shoulder on the way there.", "With the dopants in the middle, the bonds of a face's layer change by 0.36 Å, though the film passes our mark, so the values that count from it include that rearrangement.", "The undoped film may have such a lower form too, whether or not its own record has found one, so this doesn't show that the dopants cause it."]}, "run_times": ["a crystal's r²SCAN+rVV10 relaxation in VASP, with steps from PET-MAD, 2 runs (2 to 12 atoms): 96 to 264 s each on 8 vCPUs (AMD EPYC).", "a search of the faces with the learned potential PET-MAD, 2 runs (72 atoms): 217 to 561 s each on 16 vCPUs (AMD EPYC).", "a film's r²SCAN+rVV10 relaxation in VASP, with steps from PET-MAD, 16 runs (71 to 72 atoms): 562 to 2,252 s each on 16 vCPUs (AMD EPYC, Intel Xeon).", "a search of the dopants' sites with the learned potential PET-MAD, 12 runs (71 atoms): 407 to 700 s each on 32 vCPUs (AMD EPYC, Intel Xeon).", "a search of the dopants' sites with the learned potential PET-MAD, 7 runs (71 atoms): 42 to 257 s each on 8 vCPUs (AMD EPYC).", "a film's single points in VASP, in r²SCAN+rVV10, r²SCAN, PBEsol and the LDA, with Bader's charges by critic2, 4 runs (71 to 72 atoms): 1,275 to 1,812 s each on 16 vCPUs (AMD EPYC).", "a film's one-shot HSE06 single point in VASP, after one in r²SCAN+rVV10, 4 runs (71 to 72 atoms): 1,028 to 1,482 s each on 32 vCPUs (AMD EPYC, Intel Xeon).", "a crystal's single points in VASP, in r²SCAN+rVV10, r²SCAN, PBEsol and the LDA, with Bader's charges by critic2, 2 runs (2 to 12 atoms): 56 to 244 s each on 8 vCPUs (AMD EPYC).", "a crystal's one-shot HSE06 single point in VASP, after one in r²SCAN+rVV10, 3 runs (2 to 12 atoms): 34 to 234 s each on 8 vCPUs (AMD EPYC).", "a crystal's r²SCAN+rVV10 relaxation in VASP, with steps from PET-MAD (12 atoms): 473 s on 16 vCPUs (AMD EPYC).", "a crystal's single points in VASP, in r²SCAN+rVV10, r²SCAN, PBEsol and the LDA, with Bader's charges by critic2 (12 atoms): 176 s on 16 vCPUs (AMD EPYC)."]}